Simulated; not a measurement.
{"formula": "RbBa2P5O15", "space_group": "Pc", "property": "the gap in a hybrid made for molecules, with unscreened exchange at long range", "method": {"name": "a long-range corrected hybrid, starting from the crystal as relaxed in r²SCAN", "program": "dft", "settings": {"hybrid": "LC-wPBE"}, "run_in": "LC-ωPBE", "as_run": ["The DFT code calculated the crystal as relaxed in r²SCAN, with no atom moved, in LC-ωPBE, which has no exact exchange at short range and 100% at long range, on PBE."], "in_general": "CAM-B3LYP (Yanai et al., 2004) and LC-ωPBE (Vydrov and Scuseria, 2006) lack a crystal's screening. Spin–orbit coupling and zero-point motion are left out. Allowing for those, in our tests CAM-B3LYP's gaps were 1 to 3 eV too wide in semiconductors and main-group oxides, and LC-ωPBE's 4 to 5, reaching 5 and 7 with partly filled d shells. CAM-B3LYP was within about 1 eV in alkali halides and alkaline-earth fluorides. The DFT code gives the levels and the moments. Our own scripts find the band edges, taking levels between the k-mesh's points from a like hybrid of shorter range."}, "notes": ["The DFT code calculated the crystal as relaxed in r²SCAN, with no atom moved, in LC-ωPBE, which has no exact exchange at short range and 100% at long range, on PBE."], "structure": {"cell": {"a": 8.716, "b": 7.334, "c": 13.935, "beta": 128.48}, "sites": [["Rb", "2a", 0, 0.1412, 0.0004], ["Ba", "2a", 0.1829, 0.3402, 0.3788], ["Ba", "2a", 0.5922, 0.3707, 0.2904], ["P", "2a", 0.0921, 0.3933, 0.6082], ["P", "2a", 0.3924, 0.158, 0.985], ["P", "2a", 0.4161, 0.152, 0.7836], ["P", "2a", 0.7601, 0.3456, 0.6195], ["P", "2a", 0.8058, 0.0494, 0.1866], ["O", "2a", 0.1987, 0.455, 0.1986], ["O", "2a", 0.2353, 0.2242, 0.646], ["O", "2a", 0.2953, 0.013, 0.4789], ["O", "2a", 0.3289, 0.2117, 0.8533], ["O", "2a", 0.361, 0.3239, 0.0338], ["O", "2a", 0.4242, 0.049, 0.2773], ["O", "2a", 0.5777, 0.3591, 0.4899], ["O", "2a", 0.5896, 0.2674, 0.8291], ["O", "2a", 0.621, 0.1231, 0.0555], ["O", "2a", 0.7587, 0.1634, 0.6816], ["O", "2a", 0.8112, 0.1244, 0.2882], ["O", "2a", 0.8167, 0.4961, 0.7075], ["O", "2a", 0.9364, 0.2987, 0.616], ["O", "2a", 0.979, 0.0825, 0.1922], ["O", "2a", 0.9947, 0.435, 0.4769]], "relaxed_in": "r²SCAN", "starting_structure": "a measured one from the Crystallography Open Database"}, "values": {"band_gap_by_LC-ωPBE_in_eV": 12.82}, "notes_on_the_results": {"notes": ["Band gap (LC-ωPBE): 12.82 eV, indirect, from the zone-boundary point k = (0.5, 0.5, 0) to Γ. The least direct gap is 12.86 eV, at Γ. r²SCAN's own gap is 6.00 eV, and its least direct gap is 6.03 eV. Here k is in the reciprocal axes of the conventional cell."]}, "run_times": {"this_calculation": ["LC-ωPBE single point (46 atoms, 8 k-points): 3.7 min on 16 vCPUs (AMD EPYC).", "The DFT code, double-range-separated hybrid single point with band energies (46 atoms, 8 k-points, bands at 5 k-points): 12 min on 16 vCPUs (Intel Xeon).", "Together these used 4.1 vCPU-hours."]}}